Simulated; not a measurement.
{"material": "amorphous SiO₂/largely crystalline HfO₂ with an oxide layer of Sc, at 10.9×10¹⁴ cations/cm²", "family": "thinner and thicker dipole layers between amorphous silica and largely crystalline hafnia", "design": {"dopant": "Sc", "codopant": null, "share": 50, "cations": 12}, "added_cations_1e14_per_cm2": {"Sc": 10.88}, "method": "Learned potentials made this structure. NEP89 quenched the two films, and PET-MAD relaxed them, and then, with every mass set to 25 u, melted the middle of the stack at 5000 K, held it at 3200 K for 4.5 ps, cooled it to 1400 K in 9 ps and then to 100 K, and relaxed it. r²SCAN at 500 eV (PAW, Γ point, dipole correction) then relaxed it for up to 12 steps, towards 0.12 eV/Å. Atoms tagged 0 stayed where the potentials put them, and those tagged 2 moved as one body. The undoped stacks' and crystalline oxides' values were calculated beforehand in the DFT code, with the same PAW files. A threshold shift is the vacuum step of a blank, which is the same stack with a layer of HfO₂, less this stack's. The blank's layer has as many cations as this one. What HSE06 adds to the blank is taken from a blank with eight. No cell was tested for whether bonds still join the silica to the hafnia.", "check_against_measurements": "At this dose the method failed its check. With La, Al and Y, mean shifts from the blank were 0.37 V off, where predicting no shift gives 0.29, though the three came out in the measured order. From the stack with no layer, which wasn't the check's zero, they were 0.20 V off. The measured values were interpolated or scaled from other doses, and the other elements and quantities are unchecked at this one. Measured with Sc alone, in other stacks: −0.05 V for a whole film of its oxide, with fixed charge taken out (Adachi et al., ECS Transactions 11(4), 157, 2007).", "limits": "There is no silicon channel, gate metal or fixed charge, and the layer was put at the interface by hand. The potentials have no explicit long-range electrostatics. PET-MAD's energies favour large dipoles more than r²SCAN's do, so it probably exaggerates differences between layers. The slab's free faces can set its gap. The melt's height is fixed by an assumed volume for each oxide, which the added thickness mostly repeats.", "note": "This is one small glass. Its step scatters from glass to glass by 0.6 to 1.2 V, depending on the layer, so only the mean of many is a prediction. A state's shares are as the DFT code divides it among the atoms, and another division would give other shares.", "zero_of_the_shifts": "The blank only adds HfO₂ to HfO₂, which should shift nothing, yet its vacuum step lies 0.41 ± 0.05 V from that of the stack with no layer, for an unknown cause. So the zero of these shifts is unsure by about that much, and those from the blank were mostly more negative than the measured ones. This layer's mean shift is negative from the blank and positive from the stack with no layer, so the calculation doesn't show which way it moves a threshold.", "threshold_shift_of_all_cells_V": {"mean": -0.152, "standard_error": 0.078, "cells": 127, "mean_from_the_stack_with_no_layer": 0.263}, "r2SCAN": {"vacuum_step_hafnia_less_silica_eV": -1.153, "slab_gap_eV": 4.384, "highest_filled_state_shares": {"O": 0.93, "Si": 0.0, "Hf": 0.03, "Sc": 0.04}, "lowest_empty_state_shares": {"O": 0.35, "Si": 0.0, "Hf": 0.22, "Sc": 0.43}, "threshold_shift_V": -0.574, "largest_force_left_eV_per_angstrom": 0.118, "dopants": {"Sc": {"effective_coordination_number": 4.7, "oxygen_bond_angstrom": 2.061, "share_of_its_oxygens_on_Si": 0.28, "share_of_its_oxygens_on_Hf": 0.56}}, "Si_O_Si_bridges": 44, "oxygens_on_one_Si": 8, "O_O_bonds": 0}, "structure_from_the_learned_potentials": {"cell_angstrom": [10.5, 10.5, 30.0], "elements": "O O O Si O Si Si Si Si O O O Si O O Si O O Si O Si O O Si O Si O Si O Si O O O O O Si O O Si O Si O O O O O O Si O O O O O O O Si O Si Si Si Si O Si O O O O O Si O O O O Hf O Hf Hf O O O O O O O O O Hf Hf O O O Hf O Hf O O O O Hf O Hf O O O Hf O Hf Hf O O O O Hf Hf Hf O Hf Hf O Hf O O O Hf Hf Hf O O O Hf O Hf O O O O O O O O Hf O O O O O O Sc Sc O O O O Sc O O Sc O O O Sc Sc O Sc O Sc O Sc Sc Sc O O Sc O", "tags": "101001111001011111000011000010001111110101010010000100011110101101010100221221221222211121211122222122112111212212211112111122121221112121111222111111111111111111111111111111", "positions_angstrom": [[2.625, 5.088, 10.631], [8.64, 5.703, 7.726], [2.13, 9.782, 9.284], [5.654, 4.928, 6.916], [6.681, 10.021, 9.026], [5.991, 0.966, 9.304], [0.134, 5.509, 13.601], [2.677, 4.568, 12.211], [1.546, 4.777, 9.43], [6.353, 4.644, 8.363], [8.553, 8.902, 7.608], [10.092, 1.75, 11.42], [1.719, 0.686, 8.707], [6.231, 9.252, 18.613], [7.71, 5.945, 11.943], [9.582, 0.195, 11.451], [4.676, 0.92, 10.303], [0.027, 9.754, 12.273], [2.967, 1.622, 6.138], [2.766, 3.223, 5.827], [8.082, 9.222, 9.105], [2.188, 3.916, 8.196], [7.683, 7.956, 10.145], [0.911, 2.57, 10.993], [8.873, 7.211, 5.579], [7.969, 4.474, 8.573], [9.904, 9.843, 5.567], [2.728, 4.519, 6.781], [9.884, 4.619, 12.441], [0.227, 0.651, 6.108], [0.451, 7.987, 6.949], [4.494, 1.259, 5.645], [8.134, 0.612, 12.236], [9.156, 10.116, 9.973], [8.423, 4.4, 10.085], [2.56, 8.283, 9.601], [1.703, 1.605, 10.004], [5.616, 7.147, 11.951], [8.563, 2.838, 6.185], [3.396, 0.837, 12.91], [8.208, 5.837, 6.155], [7.027, 1.898, 10.193], [2.876, 1.287, 7.732], [5.882, 1.52, 12.603], [8.455, 3.114, 7.799], [5.592, 3.574, 6.051], [1.708, 5.524, 13.162], [9.53, 8.482, 6.395], [0.432, 0.506, 7.724], [6.58, 5.996, 6.108], [1.726, 0.815, 5.446], [1.494, 7.737, 10.671], [4.114, 5.325, 7.042], [0.811, 6.047, 8.735], [7.326, 1.817, 5.77], [7.216, 7.445, 11.64], [5.261, 9.652, 12.106], [4.607, 0.677, 11.926], [4.413, 8.235, 11.838], [1.43, 6.865, 7.483], [7.233, 1.92, 11.788], [1.761, 5.754, 6.332], [8.491, 4.598, 11.66], [0.43, 3.826, 10.09], [8.563, 4.352, 5.5], [10.227, 7.077, 13.5], [5.712, 1.647, 7.884], [4.035, 8.281, 10.271], [5.797, 2.002, 6.313], [7.698, 8.366, 12.873], [2.737, 7.598, 8.113], [9.898, 2.016, 5.804], [8.208, 3.02, 22.741], [9.682, 10.018, 24.125], [3.631, 1.564, 16.63], [9.684, 3.019, 24.125], [1.844, 8.268, 23.022], [6.922, 8.225, 20.823], [0.478, 4.767, 24.493], [2.958, 6.518, 22.738], [6.568, 1.219, 17.307], [5.678, 6.52, 22.544], [8.536, 1.27, 24.554], [3.285, 4.769, 24.552], [8.206, 6.522, 22.742], [8.916, 2.226, 16.378], [5.68, 3.074, 20.424], [2.859, 8.357, 19.284], [0.477, 8.269, 24.496], [1.774, 10.001, 15.177], [5.677, 10.019, 22.544], [5.535, 9.847, 20.391], [1.637, 4.72, 20.872], [0.154, 6.646, 20.481], [0.431, 3.018, 22.537], [5.726, 1.268, 24.501], [2.96, 3.019, 22.737], [8.537, 8.271, 24.554], [4.431, 3.018, 24.128], [4.389, 2.349, 19.1], [7.095, 1.27, 23.029], [3.284, 1.27, 24.551], [4.962, 6.37, 15.44], [1.589, 1.27, 20.833], [7.096, 4.77, 23.028], [8.676, 10.052, 18.084], [5.429, 6.484, 20.376], [0.209, 10.176, 20.402], [0.428, 10.018, 22.538], [4.055, 6.722, 18.733], [0.429, 6.519, 22.539], [8.538, 4.771, 24.553], [8.027, 8.243, 18.911], [7.093, 8.27, 23.031], [1.847, 4.767, 23.022], [9.612, 4.857, 20.75], [2.781, 4.815, 19.038], [0.315, 3.055, 20.367], [6.92, 3.222, 18.784], [4.428, 10.018, 24.128], [1.741, 3.062, 18.878], [3.213, 8.149, 12.866], [6.882, 4.779, 20.898], [8.249, 4.817, 19.245], [1.846, 1.269, 23.022], [9.682, 6.519, 24.125], [5.393, 10.08, 15.075], [5.726, 4.768, 24.498], [6.796, 6.373, 18.844], [4.429, 6.517, 24.128], [5.681, 3.018, 22.543], [5.18, 2.74, 17.13], [9.559, 8.476, 20.328], [1.272, 10.032, 18.645], [3.284, 8.269, 24.55], [4.334, 8.16, 20.758], [0.477, 1.27, 24.493], [6.464, 1.197, 20.822], [4.353, 4.728, 20.425], [9.553, 1.264, 20.1], [8.413, 1.632, 18.166], [2.956, 10.019, 22.738], [8.206, 10.02, 22.741], [5.725, 8.269, 24.503], [1.56, 8.386, 20.904], [2.679, 8.261, 17.192], [9.412, 6.527, 18.776], [2.722, 1.27, 18.749], [10.472, 5.827, 16.976], [8.075, 9.688, 15.072], [1.568, 6.578, 19.127], [4.366, 4.548, 17.537], [7.526, 7.827, 16.786], [0.987, 9.186, 16.689], [10.21, 4.878, 15.034], [1.886, 5.286, 17.036], [5.64, 5.189, 14.049], [6.19, 3.736, 15.525], [3.79, 10.219, 19.45], [4.134, 4.562, 12.859], [6.748, 9.83, 16.643], [8.36, 3.854, 15.487], [1.888, 3.117, 12.162], [6.63, 6.073, 16.686], [8.368, 4.982, 17.089], [8.644, 7.74, 14.857], [9.564, 3.339, 18.758], [6.831, 10.039, 13.639], [3.47, 0.355, 14.916], [1.219, 8.2, 12.528], [10.295, 7.628, 16.195], [7.505, 5.939, 14.746], [3.458, 6.438, 16.717], [7.672, 3.358, 12.38]]}, "structure_after_r2SCAN": {"cell_angstrom": [10.5, 10.5, 30.0], "elements": "O O O Si O Si Si Si Si O O O Si O O Si O O Si O Si O O Si O Si O Si O Si O O O O O Si O O Si O Si O O O O O O Si O O O O O O O Si O Si Si Si Si O Si O O O O O Si O O O O Hf O Hf Hf O O O O O O O O O Hf Hf O O O Hf O Hf O O O O Hf O Hf O O O Hf O Hf Hf O O O O Hf Hf Hf O Hf Hf O Hf O O O Hf Hf Hf O O O Hf O Hf O O O O O O O O Hf O O O O O O Sc Sc O O O O Sc O O Sc O O O Sc Sc O Sc O Sc O Sc Sc Sc O O Sc O", "tags": "101001111001011111000011000010001111110101010010000100011110101101010100221221221222211121211122222122112111212212211112111122121221112121111222111111111111111111111111111111", "positions_angstrom": [[2.618, 5.081, 10.597], [8.64, 5.703, 7.726], [2.133, 9.775, 9.252], [5.654, 4.928, 6.916], [6.681, 10.021, 9.026], [6.001, 0.97, 9.285], [0.24, 5.507, 13.492], [2.714, 4.505, 12.141], [1.541, 4.776, 9.413], [6.353, 4.644, 8.363], [8.553, 8.902, 7.608], [10.04, 1.801, 11.371], [1.719, 0.686, 8.707], [6.107, 8.999, 18.259], [7.614, 5.855, 11.814], [9.563, 0.239, 11.402], [4.66, 0.955, 10.228], [-0.005, 9.819, 12.235], [2.967, 1.622, 6.138], [2.766, 3.223, 5.827], [8.082, 9.222, 9.105], [2.188, 3.916, 8.196], [7.688, 7.906, 10.052], [0.889, 2.572, 10.958], [8.873, 7.211, 5.579], [7.969, 4.474, 8.573], [9.904, 9.843, 5.567], [2.728, 4.519, 6.781], [9.952, 4.701, 12.298], [0.227, 0.651, 6.108], [0.451, 7.987, 6.949], [4.494, 1.259, 5.645], [8.116, 0.632, 12.18], [9.145, 10.131, 9.945], [8.455, 4.322, 10.058], [2.554, 8.282, 9.614], [1.685, 1.574, 10.015], [5.621, 7.139, 11.878], [8.563, 2.838, 6.185], [3.378, 0.709, 12.763], [8.208, 5.837, 6.155], [7.025, 1.925, 10.165], [2.876, 1.287, 7.732], [5.85, 1.564, 12.544], [8.455, 3.114, 7.799], [5.592, 3.574, 6.051], [1.836, 5.46, 13.164], [9.53, 8.482, 6.395], [0.432, 0.506, 7.724], [6.58, 5.996, 6.108], [1.726, 0.815, 5.446], [1.564, 7.792, 10.773], [4.114, 5.325, 7.042], [0.811, 6.047, 8.735], [7.326, 1.817, 5.77], [7.214, 7.387, 11.526], [5.376, 9.677, 11.932], [4.637, 0.672, 11.829], [4.469, 8.28, 11.771], [1.43, 6.865, 7.483], [7.217, 1.941, 11.756], [1.761, 5.754, 6.332], [8.53, 4.582, 11.612], [0.428, 3.808, 10.034], [8.563, 4.352, 5.5], [10.35, 7.075, 13.416], [5.712, 1.647, 7.884], [4.057, 8.292, 10.221], [5.797, 2.002, 6.313], [7.774, 8.287, 12.725], [2.737, 7.598, 8.113], [9.898, 2.016, 5.804], [8.131, 2.814, 22.327], [9.605, 9.813, 23.712], [3.565, 1.248, 16.229], [9.606, 2.813, 23.712], [1.767, 8.063, 22.609], [6.831, 8.019, 20.442], [0.4, 4.561, 24.08], [2.88, 6.313, 22.324], [6.51, 1.038, 16.915], [5.601, 6.315, 22.13], [8.459, 1.064, 24.14], [3.208, 4.563, 24.138], [8.129, 6.316, 22.328], [8.897, 2.029, 16.009], [5.601, 2.863, 20.001], [2.787, 8.168, 18.863], [0.4, 8.063, 24.082], [1.619, 9.559, 14.604], [5.6, 9.813, 22.131], [5.428, 9.646, 20.003], [1.583, 4.564, 20.429], [0.086, 6.444, 20.087], [0.354, 2.812, 22.124], [5.648, 1.062, 24.087], [2.882, 2.813, 22.324], [8.46, 8.065, 24.141], [4.354, 2.812, 23.714], [4.321, 2.156, 18.644], [7.018, 1.064, 22.616], [3.207, 1.064, 24.137], [5.017, 6.212, 15.089], [1.517, 1.066, 20.435], [7.019, 4.564, 22.614], [8.542, 9.867, 17.794], [5.326, 6.273, 19.982], [0.136, 9.992, 19.995], [0.351, 9.812, 22.125], [3.922, 6.501, 18.347], [0.352, 6.314, 22.125], [8.461, 4.566, 24.14], [7.952, 8.036, 18.584], [7.016, 8.064, 22.617], [1.77, 4.561, 22.609], [9.556, 4.634, 20.396], [2.73, 4.597, 18.589], [0.275, 2.852, 19.963], [6.861, 3.018, 18.392], [4.351, 9.812, 23.715], [1.684, 2.848, 18.453], [3.361, 8.295, 12.903], [6.793, 4.557, 20.509], [8.18, 4.601, 18.91], [1.768, 1.063, 22.608], [9.605, 6.314, 23.712], [5.39, 9.82, 14.798], [5.649, 4.562, 24.084], [6.69, 6.143, 18.482], [4.352, 6.312, 23.714], [5.604, 2.812, 22.13], [5.123, 2.519, 16.688], [9.496, 8.298, 19.973], [1.198, 9.839, 18.218], [3.207, 8.063, 24.136], [4.235, 7.957, 20.345], [0.4, 1.064, 24.08], [6.371, 0.988, 20.402], [4.285, 4.512, 19.993], [9.495, 1.081, 19.711], [8.351, 1.458, 17.779], [2.879, 9.813, 22.325], [8.128, 9.814, 22.328], [5.648, 8.063, 24.089], [1.497, 8.15, 20.471], [2.688, 8.122, 16.745], [9.272, 6.334, 18.492], [2.673, 1.065, 18.252], [10.492, 5.651, 16.801], [8.115, 9.563, 14.914], [1.376, 6.365, 18.595], [4.371, 4.355, 17.112], [7.478, 7.613, 16.488], [0.937, 8.975, 16.308], [10.252, 4.795, 14.854], [1.921, 5.067, 16.623], [5.77, 5.082, 13.699], [6.243, 3.602, 15.21], [3.7, 10.021, 19.042], [4.214, 4.407, 12.646], [6.682, 9.606, 16.387], [8.408, 3.708, 15.152], [1.867, 3.093, 12.128], [6.597, 5.807, 16.381], [8.355, 4.786, 16.784], [8.63, 7.595, 14.686], [9.519, 3.152, 18.385], [6.908, 9.954, 13.484], [3.432, -0.127, 14.594], [1.288, 8.406, 12.666], [10.231, 7.453, 16.062], [7.584, 5.777, 14.469], [3.446, 6.247, 16.285], [7.734, 3.347, 12.387]]}, "run_times": ["melt and quench of 2 cells with the learned potential PET-MAD, 64 runs (174 atoms): 2,165 to 7,647 s each on 4 vCPUs (AMD EPYC, Intel Xeon).", "r²SCAN relaxation, 128 runs (174 atoms): 92 to 1,336 s each on 16 vCPUs (AMD EPYC, Intel Xeon).", "HSE06 single point, 4 runs (174 atoms): 486 to 856 s each on 16 vCPUs (AMD EPYC, Intel Xeon)."]}